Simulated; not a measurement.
{"formula": "Ca2ZnAl7", "space_group": "P4mm", "property": "optical response and colour of a metal", "method": {"name": "r²SCAN", "program": "dft", "known_error": "In our tests on 21 metals, its reflectance near 633 nm missed the measured one by 4 percentage points in the median, but by 19 to 28 in copper, TiN and AuAl₂, and in an earlier test by 38 in VN."}, "notes": ["The spectrum is that of independent particles, without local fields or spin–orbit coupling. The free electrons' damping isn't calculated, but taken as 0.1 eV. The transitions between bands are smeared by 0.1 eV, and their lifetimes, which would smooth peaks and dips, are left out.", "A reflectance is a flat surface's at normal incidence, and the colour is that of its mirror reflection in daylight. They and ε are means over polarisations. The film is free-standing and has that mean ε, and the sunlight is AM1.5G. The sphere is far smaller than the wavelength, and a value for a range is a mean over photon energy.", "The lowest plasmon is taken as the first energy at which ε₁ rises through zero with an ε₂ under 2, or under 5 if that zero is sharp. The strongest peak of energy loss can lie far higher. Over 8 eV ε₁ often grazes zero, so the plasmon can be many eV wide, and another zero could have counted. Its energy hasn't been tested against measurement."], "caution": "The crystal's structure or ground state is in some doubt; see the notes after the results.", "values": {"unscreened_plasma_energy_of_free_electrons_eV": 4.25, "least_unscreened_plasma_energy_over_polarisations_eV": 2.17, "polarisation_of_plasmon_and_onset": "across c", "lowest_plasmon_eV": 13.5, "interband_onset_eV": null, "reflectance_percent": {"450 nm": 65, "550 nm": 61, "633 nm": 59, "650 nm": 58}, "permittivity_at_633_nm": {"ε1": 8.7, "ε2": 35}, "interband_ε2": {"0.5 eV": 40, "0.75 eV": 31, "1 eV": 25, "1.25 eV": 24, "1.5 eV": 22, "2 eV": 34, "3 eV": 24, "5 eV": 4.0}, "colour_CIELAB": {"L*": 82, "a*": 1, "b*": -4, "C*": 4}, "sunlight_absorbed_by_an_opaque_piece_percent": 39, "daylight_through_a_10_nm_film_percent": 12, "width_of_hyperbolic_range_eV": 0.0, "absorption_of_a_small_sphere_in_water_um2_per_um3": {"400 to 700 nm": 8.0, "700 to 1350 nm": 4.8}, "mean_interband_ε2_from_800_to_2500_nm": 28}, "structure": {"cell": {"a": 4.24, "c": 11.29}, "sites": [["Ca", "1a", 0, 0, 0], ["Ca", "1b", 0.5, 0.5, 0.4953], ["Zn", "1a", 0, 0, 0.3857], ["Al", "1a", 0, 0, 0.6037], ["Al", "1b", 0.5, 0.5, 0.1126], ["Al", "1b", 0.5, 0.5, 0.8865], ["Al", "2c", 0.5, 0, 0.255], ["Al", "2c", 0.5, 0, 0.7459]], "relaxed_in": "r²SCAN", "starting_structure": "a guess, made by putting other elements into another crystal's structure, and relaxing or resizing it with learned potentials"}, "ground_state": {"method": "r²SCAN", "program": "dft", "energy_above_hull_meV_per_atom": 0, "magnetic_order": "none"}, "notes_on_the_results": {"notes": ["The free electrons' plasma energy is 4.25 eV (5.0 across c and 2.2 along c). The plasmon is given for light polarised across c, where the crystal conducts best. That polarisation's ε₁ first rises through zero at 1.41 eV, but with an ε₂ of 19 that is too damped to count as a plasmon. The lowest zero that is sharp, or has little loss, is the plasmon at 13.50 eV.", "Up to 8 eV, the mean ε₂ of the transitions between bands has a local peak of 34 at 2.0 eV. For light polarised across c, the ε₂ of the transitions between bands is already over 1 at 0.3 eV, the lowest energy that is looked at, so no onset is given. A clear window, in which it stays under 1 just above the plasmon, is looked for only where the plasmon lies under 5 eV.", "At 633 nm, depending on the polarisation, it reflects 58% across c and 62% along c, a contrast of 5 points by the unrounded values.", "Between 0.5 and 5 eV, a small sphere of it in water absorbs with its most prominent peak at 1.47 eV, where its cross-section for each volume is 6.3 μm² per μm³ and ε is 2.6 + 18i for the polarisation that absorbs most. By 5 eV that cross-section has risen further, to 78. The sphere's plasmon needs ε₁ near −3.5 and a small ε₂.", "From 0.3 eV, the lowest energy that is looked at, to 1.40 eV, ε₁ is negative for one polarisation and positive for another. But to count as hyperbolic it has to be larger in size than ε₂ in both, and no such range is 0.05 eV wide. Within that stretch it comes nearest at 0.59 eV, where ε is −51 + 56i across c and 21 + 23i along c.", "The remaining notes are on the crystal's structure and ground state.", "Learned potentials relaxed some other structures of this formula and put them higher, and DFT didn't calculate them, so one may still be lower."]}, "run_times": {"this_property": ["r²SCAN single point with independent-particle optics (10 atoms, 300 k-points, 69 empty bands, k·p interpolation between the k-points): 12 min on 4 vCPUs (AMD EPYC)."]}}